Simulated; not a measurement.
{"material": "amorphous Ge₉Se₈₃S₈", "nominal_atomic_percent": {"Ge": 9.0, "S": 8.0, "Se": 83.0}, "how_its_cells_were_made": "A learned potential (a NEP) cooled 6 melts of about 100 atoms (starting temperature 1200 K) at 0.7 K/ps, under 0.3 GPa, and another, PET-MAD, annealed them. VASP, in r²SCAN+rVV10 without spin, then relaxed each glass's atoms and volume at 0 K. The melts were cooled under a load, which was chosen to bring six trial glasses near their measured densities. So fast a quench leaves more disorder than a real glass has, and the composition may really crystallise or unmix.", "cell": "Number 3 of 6. One cell's values scatter about the glass's.", "atoms_in_the_cell": {"Ge": 9, "S": 8, "Se": 83}, "structure": {"method": "A learned potential's quench, last relaxed in r²SCAN+rVV10 by our DFT code.", "cubic_cell_side_angstrom": 14.556, "positions_angstrom": {"Ge": [[6.28, 1.88, 8.48], [1.45, 10.72, 1.19], [5.49, 9.47, 0.1], [4.58, 8.06, 11.66], [7.53, 9.82, 4.99], [9.21, 4.8, 9.53], [10.92, 1.54, 0.19], [9.43, 1.43, 2.74], [11.1, 6.89, 11.62]], "S": [[2.02, 14.21, 1.24], [5.98, 3.04, 10.39], [10.37, 14.37, 1.51], [1.18, 10.73, 7.96], [10.23, 6.77, 9.56], [13.72, 13.42, 4.74], [6.76, 14.46, 9.44], [13.19, 7.04, 7.89]], "Se": [[8.26, 1.08, 12.39], [3.4, 0.21, 4.58], [14.03, 3.97, 8.8], [7.13, 8.23, 3.24], [3.23, 14.02, 11.02], [13.27, 1.91, 0.36], [2.88, 2.97, 9.03], [10.59, 9.19, 11.92], [8.47, 13.45, 8.47], [10.09, 10.4, 2.36], [13.47, 13.22, 6.91], [11.22, 10.13, 8.37], [14.2, 6.14, 4.75], [1.83, 6.17, 9.72], [14.54, 4.6, 3.03], [11.08, 12.5, 10.91], [4.49, 7.37, 0.54], [5.12, 11.35, 9.24], [12.75, 11.42, 9.72], [3.1, 9.74, 2.67], [14.41, 8.15, 3.51], [5.95, 7.86, 9.7], [14.08, 10.37, 12.89], [5.7, 12.34, 7.17], [11.87, 10.08, 13.67], [10.56, 1.14, 12.45], [13.77, 11.18, 4.28], [4.59, 0.46, 12.73], [12.26, 4.13, 2.44], [5.87, 13.45, 13.89], [8.43, 8.66, 6.9], [13.82, 11.39, 1.97], [1.38, 0.88, 11.25], [9.82, 7.39, 5.44], [3.94, 0.07, 2.32], [3.26, 2.98, 0.73], [4.58, 4.2, 2.23], [2.41, 12.5, 14.47], [12.37, 2.78, 9.99], [7.78, 2.92, 6.93], [2.22, 2.31, 4.52], [5.03, 10.89, 1.97], [4.85, 7.29, 5.99], [3.03, 5.59, 3.4], [2.22, 7.74, 11.45], [10.46, 2.96, 8.64], [9.08, 11.45, 4.18], [13.73, 14.24, 14.21], [10.8, 2.0, 4.6], [5.42, 10.89, 5.35], [2.07, 9.95, 6.06], [0.9, 8.98, 14.22], [8.3, 4.54, 11.74], [8.8, 11.12, 0.51], [1.13, 12.91, 7.76], [0.91, 7.28, 7.86], [13.7, 4.59, 12.72], [4.43, 10.23, 12.63], [4.48, 4.54, 9.71], [6.93, 10.0, 9.82], [2.74, 4.54, 13.6], [13.73, 3.38, 6.54], [10.47, 14.25, 9.43], [0.62, 5.26, 14.38], [12.95, 7.66, 1.61], [11.3, 6.35, 2.5], [12.57, 8.93, 6.91], [7.8, 9.19, 14.14], [7.78, 13.29, 12.53], [7.58, 5.12, 7.84], [7.91, 0.05, 5.67], [10.26, 14.41, 5.38], [13.44, 6.58, 11.45], [8.06, 6.33, 4.32], [4.19, 1.97, 7.34], [14.0, 14.26, 11.87], [10.2, 5.18, 13.0], [3.63, 8.63, 7.41], [3.66, 5.27, 5.64], [5.7, 6.63, 13.21], [0.38, 1.5, 5.85], [9.42, 3.16, 1.12], [7.27, 0.81, 3.47]]}}, "density": {"method": "The volume that VASP's r²SCAN+rVV10 gave after the learned potential's quench.", "known_error": "It was about 4% under the measured density in 32 chalcogenide glasses and films.", "g_per_cm3": 4.02}, "thermal_conductivity": {"method": "Calculated by the harmonic theory of Allen and Feldman, in r²SCAN+rVV10 without spin, by our plane-wave PAW DFT code. That relaxed the cell's atoms again at its volume, to 0.003 eV/Å, and found its force constants by perturbation theory, at 300 eV and Γ. They were interpolated to 4×4×4 wavevectors, with the long-ranged forces of the Born charges. A mode's diffusivity sums its couplings to the others by the heat flux, and we gave that sum's delta function a Gaussian's standard deviation of 0.37 meV, which is four spacings of the lower half of the modes. The modes have Bose–Einstein statistics, and the structure is frozen at every temperature. Anharmonicity, the long free paths of sound waves, any electrons' heat and a film's interfaces are left out.", "known_error": "It usually reads low, and it failed its check on changes. For about 35 chalcogenide glasses and films at room temperature, it gave a median of about 0.75 of the measured value, and 0.6 to 1.15 for eight in ten. Most bulk selenides read about 0.7, as did Ge₂Sb₂Te₅, the best-measured film, while one laboratory's films and two Te-rich glasses mostly read high. It followed the changes among bulk Ge–Ga–Se glasses, but among like tellurides it did worse than assuming none. Other temperatures are unchecked, and many such glasses soften or crystallise below 600 K.", "at_300_k_w_per_m_k": 0.126, "along_x_y_and_z_at_300_k_w_per_m_k": [0.126, 0.12, 0.132], "by_temperature_w_per_m_k": {"100 K": 0.117, "150 K": 0.122, "200 K": 0.124, "250 K": 0.125, "300 K": 0.126, "400 K": 0.127, "500 K": 0.127, "600 K": 0.127}}, "dielectric_response": {"method": "Perturbation theory in r²SCAN+rVV10 by our DFT code, on one shifted k-point, with the ions' part from the harmonic modes at Γ. One soft mode can dominate that part in a cell.", "known_error": "These weren't checked against measurements, and defect levels in a quenched cell's gap can inflate them. In 99 chalcogenide cells the electronic constant was a median 6% above that of a method in VASP, and the static one 9%.", "electronic_dielectric_constant": 6.7, "static_dielectric_constant": 8.08, "mean_born_charges_e": {"Ge": 2.3, "S": -0.79, "Se": -0.17}}, "run_times": ["r²SCAN+rVV10 relaxation, perturbation theory with a field and Allen–Feldman sums in our DFT code (100 atoms): 1,133 s on 16 vCPUs (AMD EPYC)."]}